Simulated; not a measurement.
{"material": "amorphous SiO₂/largely crystalline HfO₂ with an oxide layer of 75% Na and 25% Sn", "family": "dipole layers between amorphous silica and largely crystalline hafnia", "design": {"dopant": "Sn", "codopant": "Na", "share": 75}, "added_cations_1e14_per_cm2": {"Na": 5.44, "Sn": 1.81}, "method": "Learned potentials made this structure. NEP89 quenched the two films, and PET-MAD relaxed them, and then, with every mass set to 25 u, melted the middle of the stack at 5000 K, held it at 3200 K for 4.5 ps, cooled it to 1400 K in 9 ps and then to 100 K, and relaxed it. r²SCAN at 500 eV (PAW, Γ point, dipole correction) then relaxed it for up to 12 steps, towards 0.12 eV/Å. Atoms tagged 0 stayed where the potentials put them, and those tagged 2 moved as one body. The undoped stacks' and crystalline oxides' values were calculated beforehand in the DFT code, with the same PAW files. A threshold shift is the vacuum step of a blank, which is the same stack with a layer of HfO₂, less this stack's.", "check_against_measurements": "This method missed its check: for six elements, differences between mean shifts were 0.32 V off, where 0.25 was allowed and predicting no change gives 0.44. That supports a large change's direction, and not its size. The other quantities are unchecked. No measured shift was compared for Na. No measured shift was compared for Sn.", "limits": "There is no silicon channel, gate metal or fixed charge, and the layer was put at the interface by hand. The potentials have no explicit long-range electrostatics. PET-MAD's energies favour large dipoles more than r²SCAN's do, so it probably exaggerates differences between layers. The slab's free faces can set its gap. The melt's height is fixed by an assumed volume for each oxide, which the added thickness mostly repeats.", "note": "This is one small glass. Its step scatters from glass to glass by 0.6 to 1.2 V, depending on the layer, so only the mean of many is a prediction. A state's shares are as the DFT code divides it among the atoms, and another division would give other shares.", "zero_of_the_shifts": "The blank only adds HfO₂ to HfO₂, which should shift nothing, yet its vacuum step lies 0.26 ± 0.05 V from that of the stack with no layer, for an unknown cause. So the zero of these shifts is unsure by about that much, and those from the blank were mostly more negative than the measured ones.", "threshold_shift_of_all_cells_V": {"mean": -1.238, "standard_error": 0.077, "cells": 121, "mean_from_the_stack_with_no_layer": -0.966}, "r2SCAN": {"vacuum_step_hafnia_less_silica_eV": 0.144, "slab_gap_eV": 3.058, "highest_filled_state_shares": {"O": 0.96, "Si": 0.0, "Hf": 0.04, "Na": 0.0, "Sn": 0.0}, "lowest_empty_state_shares": {"O": 0.58, "Si": 0.01, "Hf": 0.09, "Na": 0.05, "Sn": 0.26}, "threshold_shift_V": -1.539, "largest_force_left_eV_per_angstrom": 0.064, "dopants": {"Na": {"effective_coordination_number": 4.29, "oxygen_bond_angstrom": 2.357, "share_of_its_oxygens_on_Si": 0.36, "share_of_its_oxygens_on_Hf": 0.72}, "Sn": {"effective_coordination_number": 4.46, "oxygen_bond_angstrom": 1.994, "share_of_its_oxygens_on_Si": 0.25, "share_of_its_oxygens_on_Hf": 0.62}}, "Si_O_Si_bridges": 44, "oxygens_on_one_Si": 8, "O_O_bonds": 0}, "structure_from_the_learned_potentials": {"cell_angstrom": [10.5, 10.5, 28.0], "elements": "O O Si O Si O O O O O Si Si O O O O O O O Si O O Si O O O O O Si O O O O Si O Si O Si O O Si O O O Si O O O Si O Si Si Si Si Si O O O O O O O O O Si Si Si Si O Si O Si O O O Hf O O O O O O O Hf Hf O O O O O Hf Hf O O O O O O Hf Hf O O Hf O Hf O O Hf Hf O Hf Hf O O Hf O Hf O O Hf O O O O O O Hf O Hf O O Hf O O O Hf O Hf Hf O O Hf Hf O Na O Na O Sn O Sn Na Na O O Na O Na O", "tags": "111011001000011111000100110010101011101010011011010000000011000001111111212212121112222111212211112111111221122112221222212122221122111211222112111111111111111", "positions_angstrom": [[3.496, 1.874, 12.326], [10.32, 4.638, 9.552], [2.023, 0.545, 9.419], [2.556, 7.418, 8.647], [3.665, 0.4, 11.687], [0.029, 0.593, 12.254], [2.048, 0.667, 7.82], [3.734, 3.728, 5.886], [1.288, 9.622, 9.77], [0.396, 8.59, 7.602], [4.088, 7.032, 8.296], [5.14, 9.681, 6.767], [4.251, 5.845, 7.209], [4.462, 0.615, 16.404], [3.511, 0.457, 10.062], [7.407, 4.115, 12.443], [0.245, 7.316, 9.958], [0.668, 5.686, 11.962], [7.866, 5.01, 7.497], [4.957, 4.532, 6.57], [5.914, 10.472, 7.969], [8.372, 10.46, 9.068], [1.022, 4.642, 8.46], [4.654, 8.32, 7.506], [6.801, 1.224, 10.62], [6.57, 9.125, 10.291], [7.579, 8.41, 7.798], [7.849, 2.363, 8.236], [0.087, 1.903, 11.329], [9.134, 9.117, 5.725], [0.25, 3.177, 12.282], [1.551, 3.405, 7.548], [7.1, 4.337, 9.866], [1.189, 8.236, 8.95], [7.229, 3.249, 14.969], [10.252, 5.886, 10.622], [2.543, 9.976, 12.351], [7.139, 3.821, 8.316], [4.149, 4.131, 11.074], [9.204, 5.132, 5.354], [0.923, 4.435, 13.023], [6.347, 9.361, 5.692], [3.873, 10.435, 6.094], [2.286, 5.072, 9.525], [6.581, 10.32, 11.455], [7.524, 7.031, 5.611], [6.228, 6.31, 11.696], [1.248, 1.746, 10.177], [2.306, 0.413, 6.236], [5.114, 10.337, 12.096], [7.704, 5.474, 5.948], [7.001, 9.549, 8.792], [0.225, 5.644, 5.742], [2.143, 3.384, 6.006], [7.676, 8.526, 6.172], [5.615, 3.677, 7.787], [6.231, 4.824, 5.542], [2.024, 1.841, 5.503], [4.65, 6.368, 9.628], [9.238, 2.066, 10.478], [0.423, 7.21, 5.286], [0.58, 5.734, 7.335], [1.295, 9.807, 5.57], [1.266, 4.502, 5.177], [0.193, 8.676, 6.01], [3.543, 5.56, 10.544], [7.305, 5.216, 11.23], [8.059, 1.474, 9.593], [8.72, 6.045, 11.06], [6.566, 4.157, 13.842], [5.025, 3.569, 13.566], [3.818, 3.437, 12.49], [9.029, 6.689, 20.988], [4.14, 2.918, 18.54], [7.279, 9.442, 22.762], [5.532, 8.153, 22.382], [3.879, 0.171, 19.218], [2.034, 4.169, 20.798], [9.414, 1.216, 15.041], [3.783, 1.759, 22.821], [6.346, 5.706, 14.268], [5.264, 5.401, 16.911], [3.774, 5.452, 19.1], [9.035, 2.91, 22.386], [0.281, 0.325, 21.288], [5.537, 4.161, 20.802], [0.285, 1.759, 22.815], [2.29, 4.492, 16.826], [1.078, 10.076, 16.917], [2.319, 9.109, 14.824], [9.03, 8.154, 22.381], [8.389, 10.167, 14.546], [3.776, 9.443, 22.756], [7.28, 7.002, 22.809], [6.621, 2.796, 17.808], [8.647, 8.782, 15.962], [9.953, 8.438, 18.173], [5.424, 8.55, 14.334], [7.281, 5.57, 21.282], [8.067, 2.243, 16.477], [6.87, 0.212, 18.992], [1.387, 6.888, 16.396], [5.187, 1.136, 18.228], [3.655, 6.41, 14.654], [8.199, 9.711, 17.852], [3.778, 7.004, 22.808], [3.781, 4.199, 22.754], [0.23, 8.489, 16.222], [0.514, 1.479, 16.736], [0.277, 9.445, 22.753], [3.779, 5.572, 21.282], [3.473, 6.226, 16.57], [7.322, 5.445, 19.158], [7.285, 1.757, 22.823], [3.782, 0.325, 21.294], [0.283, 4.2, 22.75], [5.049, 6.864, 13.258], [5.535, 9.412, 20.804], [2.032, 6.692, 20.984], [5.535, 2.908, 22.389], [2.034, 1.44, 21.0], [9.157, 6.179, 16.72], [5.531, 6.686, 20.992], [3.991, 8.113, 17.147], [2.029, 9.415, 20.798], [9.033, 4.164, 20.799], [2.034, 2.911, 22.384], [5.534, 1.436, 21.007], [2.322, 3.866, 18.773], [1.453, 2.211, 18.266], [9.032, 1.44, 21.002], [7.283, 0.322, 21.295], [0.313, 5.402, 18.84], [7.228, 0.34, 16.178], [2.51, 4.108, 13.168], [2.03, 8.156, 22.378], [7.414, 7.916, 18.288], [5.642, 4.436, 18.586], [0.28, 5.574, 21.276], [7.286, 4.198, 22.757], [9.025, 9.415, 20.802], [8.978, 6.666, 18.632], [0.265, 5.063, 16.46], [0.282, 7.004, 22.804], [7.011, 6.838, 16.115], [10.313, 9.223, 14.21], [2.285, 9.209, 18.627], [9.836, 3.299, 16.653], [4.113, 9.358, 15.603], [1.665, 1.578, 14.998], [1.279, 0.084, 13.793], [1.878, 7.343, 13.323], [9.596, 9.273, 11.114], [0.384, 4.912, 14.443], [7.683, 10.042, 12.596], [5.34, 8.105, 19.047], [3.432, 6.518, 11.861], [3.596, 2.7, 15.52], [9.297, 0.954, 17.727]]}, "structure_after_r2SCAN": {"cell_angstrom": [10.5, 10.5, 28.0], "elements": "O O Si O Si O O O O O Si Si O O O O O O O Si O O Si O O O O O Si O O O O Si O Si O Si O O Si O O O Si O O O Si O Si Si Si Si Si O O O O O O O O O Si Si Si Si O Si O Si O O O Hf O O O O O O O Hf Hf O O O O O Hf Hf O O O O O O Hf Hf O O Hf O Hf O O Hf Hf O Hf Hf O O Hf O Hf O O Hf O O O O O O Hf O Hf O O Hf O O O Hf O Hf Hf O O Hf Hf O Na O Na O Sn O Sn Na Na O O Na O Na O", "tags": "111011001000011111000100110010101011101010011011010000000011000001111111212212121112222111212211112111111221122112221222212122221122111211222112111111111111111", "positions_angstrom": [[3.374, 1.784, 12.265], [10.294, 4.607, 9.512], [2.032, 0.515, 9.416], [2.556, 7.418, 8.647], [3.631, 0.312, 11.666], [0.004, 0.39, 12.132], [2.048, 0.667, 7.82], [3.734, 3.728, 5.886], [1.275, 9.61, 9.76], [0.396, 8.59, 7.602], [4.088, 7.032, 8.296], [5.14, 9.681, 6.767], [4.251, 5.845, 7.209], [4.336, 0.301, 16.257], [3.524, 0.383, 10.033], [7.441, 4.014, 12.397], [0.254, 7.276, 9.949], [0.628, 5.533, 11.917], [7.866, 5.01, 7.497], [4.957, 4.532, 6.57], [5.914, 10.472, 7.969], [8.364, 10.441, 9.068], [1.022, 4.642, 8.46], [4.654, 8.32, 7.506], [6.782, 1.192, 10.594], [6.484, 9.094, 10.241], [7.579, 8.41, 7.798], [7.849, 2.363, 8.236], [0.071, 1.76, 11.306], [9.134, 9.117, 5.725], [0.208, 2.993, 12.306], [1.551, 3.405, 7.548], [7.105, 4.309, 9.856], [1.189, 8.236, 8.95], [7.148, 2.976, 14.845], [10.235, 5.84, 10.595], [2.547, 9.828, 12.28], [7.139, 3.821, 8.316], [4.098, 4.029, 10.982], [9.204, 5.132, 5.354], [0.864, 4.278, 12.984], [6.347, 9.361, 5.692], [3.873, 10.435, 6.094], [2.27, 5.061, 9.492], [6.531, 10.278, 11.404], [7.524, 7.031, 5.611], [6.208, 6.212, 11.672], [1.257, 1.71, 10.169], [2.306, 0.413, 6.236], [5.103, 10.347, 12.11], [7.704, 5.474, 5.948], [7.001, 9.549, 8.792], [0.225, 5.644, 5.742], [2.143, 3.384, 6.006], [7.676, 8.526, 6.172], [5.615, 3.677, 7.787], [6.231, 4.824, 5.542], [2.024, 1.841, 5.503], [4.639, 6.333, 9.612], [9.241, 2.029, 10.452], [0.423, 7.21, 5.286], [0.58, 5.734, 7.335], [1.295, 9.807, 5.57], [1.266, 4.502, 5.177], [0.193, 8.676, 6.01], [3.538, 5.491, 10.502], [7.318, 5.155, 11.231], [8.05, 1.458, 9.586], [8.707, 6.03, 11.043], [6.539, 3.968, 13.762], [5.0, 3.427, 13.419], [3.754, 3.333, 12.398], [8.814, 6.268, 20.782], [3.976, 2.528, 18.372], [7.064, 9.021, 22.556], [5.317, 7.732, 22.176], [3.67, -0.233, 19.006], [1.818, 3.748, 20.592], [9.3, 0.884, 14.92], [3.568, 1.338, 22.615], [6.311, 5.501, 14.217], [5.102, 4.981, 16.717], [3.585, 5.085, 18.878], [8.82, 2.489, 22.18], [0.066, -0.096, 21.082], [5.322, 3.74, 20.596], [0.07, 1.338, 22.609], [2.134, 4.123, 16.676], [0.876, 9.7, 16.708], [2.222, 8.776, 14.661], [8.815, 7.733, 22.174], [8.245, 9.866, 14.438], [3.561, 9.022, 22.55], [7.065, 6.58, 22.603], [6.465, 2.424, 17.671], [8.481, 8.449, 15.817], [9.785, 8.104, 18.041], [5.366, 8.347, 14.258], [7.066, 5.149, 21.076], [7.921, 1.925, 16.362], [6.703, -0.162, 18.838], [1.267, 6.57, 16.34], [5.013, 0.754, 18.109], [3.598, 6.162, 14.602], [8.057, 9.375, 17.71], [3.563, 6.582, 22.602], [3.566, 3.777, 22.548], [0.027, 8.095, 16.076], [0.354, 1.121, 16.566], [0.062, 9.023, 22.547], [3.564, 5.151, 21.076], [3.324, 5.875, 16.501], [7.126, 5.093, 18.944], [7.07, 1.336, 22.617], [3.567, -0.096, 21.088], [0.068, 3.779, 22.544], [4.989, 6.658, 13.245], [5.32, 8.991, 20.598], [1.817, 6.27, 20.778], [5.32, 2.486, 22.183], [1.819, 1.018, 20.794], [9.022, 5.911, 16.562], [5.316, 6.264, 20.786], [3.866, 7.772, 17.02], [1.814, 8.994, 20.592], [8.818, 3.743, 20.593], [1.819, 2.49, 22.178], [5.319, 1.015, 20.801], [2.185, 3.433, 18.591], [1.283, 1.809, 18.114], [8.817, 1.019, 20.796], [7.068, -0.099, 21.089], [0.087, 5.04, 18.643], [7.088, 0.036, 16.025], [2.465, 4.013, 13.1], [1.815, 7.734, 22.172], [7.233, 7.588, 18.127], [5.474, 4.052, 18.399], [0.065, 5.153, 21.07], [7.071, 3.777, 22.551], [8.81, 8.994, 20.596], [8.778, 6.339, 18.492], [0.108, 4.74, 16.423], [0.066, 6.583, 22.598], [6.857, 6.551, 16.058], [10.182, 8.905, 14.034], [2.084, 8.792, 18.428], [9.698, 2.962, 16.496], [3.97, 9.042, 15.503], [1.558, 1.257, 14.877], [1.177, -0.242, 13.684], [1.799, 6.986, 13.344], [9.505, 9.038, 11.208], [0.3, 4.752, 14.384], [7.657, 9.894, 12.471], [5.167, 7.683, 18.879], [3.4, 6.407, 11.828], [3.489, 2.388, 15.386], [9.139, 0.618, 17.589]]}, "run_times": ["melt and quench of 2 cells with the learned potential PET-MAD, 64 runs (159 atoms): 3,221 to 5,228 s each on 4 vCPUs (AMD EPYC, Intel Xeon).", "r²SCAN relaxation, 124 runs (159 atoms): 97 to 925 s each on 16 vCPUs (AMD EPYC, Intel Xeon).", "HSE06 single point, 4 runs (159 atoms): 355 to 766 s each on 16 vCPUs (AMD EPYC, Intel Xeon)."]}